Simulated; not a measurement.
{"formula": "SrBiS2F", "space_group": "P4/nmm", "property": "point defect", "of": {"defect": "Bi on Sr's site"}, "method": {"name": "r²SCAN+rVV10 supercell at one k-point, searched from several starting structures in PBEsol, corrected for its size, and set against HSE06's band edges", "program": "VASP 6.6.1, with our DFT code for the band edges and the permittivity, and pydefect 0.10.1 for the correction", "known_error": "This sort of defect wasn't checked systematically, but donors' levels deeper than 0.1 eV were 0.4 eV from measured ones on average, and anion vacancies' 0.6 eV; formation energies were 0.5 eV off for Schottky and Frenkel pairs, nearly all in halides, and a like calculation of neutral oxygen vacancies was 0.8 eV off."}, "notes": ["Charges from +3 to +1 were calculated, in a supercell of 80 atoms whose images lie 11.4 Å apart. There, at one mean-value k-point, away from Γ, VASP relaxed eight defect structures with PBEsol, and then, with r²SCAN+rVV10, the best at each charge that the defect held. A relaxation stops, often at its first step in the second functional, once it is predicted to gain under 4 meV more in the first or 8 meV in the second, and that gain is counted. One that runs out of steps may have up to 50 meV left. The size correction (after Kumagai and Oba) uses a static permittivity taken as 15 to over 200 by axis. In our DFT code's perturbation theory with r²SCAN a polar vibration is imaginary, at 76i cm⁻¹, so the crystal has no static permittivity of its own, and that vibration is taken as real and very soft.", "Only the nearest neighbours are listed, so longer bonds may be left out.", "The remaining notes are on the crystal's structure and ground state.", "The ground state's two gaps alone don't show whether spin–orbit coupling has inverted the bands.", "Without spin–orbit coupling, the gap in r²SCAN+rVV10 of a compound of Pb, Bi or Po can be far wider than the real one, as it is in PbTe and Bi₂Te₃.", "With spin–orbit coupling a gap in r²SCAN+rVV10 is usually too narrow, unless the bands are inverted, so it needn't be nearer the real one than the gap without."], "caution": "Some of these results are doubtful; see the notes after them.", "structure": {"origin_choice": 2, "cell": {"a": 4.03, "c": 13.905}, "sites": [["Sr", "2c", 0.25, 0.25, 0.1031], ["Bi", "2c", 0.25, 0.25, 0.6315], ["S", "2c", 0.25, 0.25, 0.3891], ["S", "2c", 0.25, 0.25, 0.81], ["F", "2a", 0.75, 0.25, 0]], "relaxed_in": "r²SCAN+rVV10", "starting_structure": "a measured one from the Crystallography Open Database"}, "values": {"host_band_gap_eV": 1.22, "stable_charges": [1, 0], "further_charges_may_be_stable": true, "transition_levels": [{"charges": "+1/0", "above_valence_band_eV": 1.22, "below_conduction_band_eV": 0.0, "kind": "shallow donor"}], "formation_energy_with_fermi_level_at_valence_band_top_eV": {"+1": -0.73, "0": 0.49}, "formation_energy_with_fermi_level_in_mid_gap_eV": -0.12, "growth_for_these_energies": {"favours_the_defect": "most", "chemical_potentials_from_elements_at_0_K_eV": {"Bi": 0.0, "Sr": -4.38}, "in_equilibrium_with": ["elemental Bi", "solid Bi₂S₃ from the Materials Project", "solid SrF₂ from the Materials Project"]}, "opposite_growth": {"chemical_potentials_from_elements_at_0_K_eV": {"Bi": -1.06, "Sr": -4.88}, "in_equilibrium_with": ["solid SrF₂ from the Materials Project", "solid SrS from the Materials Project", "solid SrBiS₃ (structure by analogy)"], "adds_to_formation_energy_eV": 0.56}}, "ground_state": {"method": "r²SCAN+rVV10", "program": "our DFT code", "energy_above_hull_meV_per_atom": 0, "magnetic_order": "none"}, "notes_on_the_results": {"notes": ["By its imaginary polar vibration the perfect crystal would distort at 0 K, and these numbers are for the undistorted form.", "Aligned by the mean electrostatic potential, HSE06's valence-band top lies 0.19 eV below r²SCAN+rVV10's, and its conduction-band bottom 0.04 eV above r²SCAN+rVV10's, whose gap is 1.00 eV with the supercell's settings. These values leave out spin–orbit coupling, which narrows the ground state's gap by 0.51 eV. Unless it is said below, a deep level stays put while those edges move, so its depth changes by that edge's shift.", "The level (+1/0) is shallow: no supercell had that charge, and a hydrogen-like model with a calculated band mass of 0.24 free-electron masses binds it by under 0.01 eV.", "At a charge of +1, it has 4 F at 2.48 Å and 4 S at 2.89 Å, where Sr had 4 F at 2.47 Å and 4 S at 3.10 Å.", "No run was made at a charge of 0, so a deeper state there isn't ruled out. No run was made at a negative charge, since the search stops where PBEsol shows no level of the defect's own for more electrons, so such a state isn't ruled out.", "F₂ is taken as no richer than at 1000 K and 1 bar, and all else is at 0 K. With the Fermi level less than 0.73 eV above the valence-band top its energy is below zero, so it would form until it had pushed the Fermi level back."]}, "run_times": {"this_property": ["Our DFT code, r²SCAN single point, 2 runs (10 atoms): 7 s (36 k-points) and 11 s (243 k-points) on 4 vCPUs (AMD EPYC).", "Our DFT code, r²SCAN single point with band energies, 6 runs (10 atoms): from 6 s (36 k-points, bands at 8 k-points) to 10 s (147 k-points, bands at 4 k-points) on 4 vCPUs (AMD EPYC), summing to 48 s.", "Our DFT code, HSE06 single point with band energies (10 atoms, 98 k-points, bands at 1 k-point): 52 s on 16 vCPUs (AMD EPYC).", "Our DFT code, r²SCAN DFPT Γ-point phonons, permittivity and Born charges with their ground state (10 atoms, 128 k-points, 2,000-point k-mesh for the density and further k-points of its own for the field's response): 80 s on 16 vCPUs (AMD EPYC).", "pydefect, finite-size charge corrections, 9 runs: 3 to 4 s each on 4 vCPUs (AMD EPYC), summing to 32 s.", "Its runs, timed or not, include those on the perfect crystal, and any on an element, but not those behind its hull of competing phases."]}}